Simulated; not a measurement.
{"pair": "Mn–Ge", "atomic_numbers": [25, 32], "series": ["Short-range repulsion between Mn and another atom", "Short-range repulsion between Ge and another atom"], "about": "The energy of two neutral atoms as they're pushed together, over that of the separate atoms in the same method. It sets how an ion scatters and slows in plasma etching, sputtering and implantation. Each value is that of the lowest electronic state found with the nuclei at rest. A real collision can be too fast to stay in that state, and can eject electrons, and in a solid the neighbours change the last few eV.", "method": "All-electron calculations in PySCF, spin-unrestricted, with scalar relativity (spin-free X2C), Gaussian nuclei, density fitting and no spin–orbit coupling. The basis is Dyall's uncontracted all-electron triple-zeta one, to which we added even-tempered diffuse functions, and d and f functions in its gaps. It has no counterpoise correction. Of the functionals, r²SCAN is the main one, and only ωB97M-V has a term for dispersion.", "search": "At each distance r²SCAN searched the spins and the numbers of filled σ, π, δ and φ orbitals, in the like double-zeta basis, with real orbitals and the symmetry C2v. It moved one electron at a time, tried the neighbouring distances' configurations and orbitals, and tried opposite spins on the two atoms. The other methods ranked up to twelve of its configurations within 2 eV of its lowest, in that basis. Its own lowest few and each of theirs were then run in the triple-zeta basis, where each method gives its lowest. They all start from r²SCAN's orbitals, so they can miss a state that it puts higher or lacks, as where Hartree–Fock would part the two spins further, or slide into another of the same symmetry. No solution's stability was tested, so one may be a saddle point, and too high. For each free atom, up to eight within 2 eV were run in every method. A d-block atom was also run from every high-spin filling of its s and d orbitals, and of their hybrids. Under about 100 eV, Hartree–Fock then made a like search of its own for the pair, and gives the lower of its two results. MP2 and CCSD(T) weren't run on that search's states.", "correlated_methods": "CCSD(T) is unrestricted MP2 in the triple-zeta basis, plus the difference between CCSD(T) and MP2 in the double-zeta one, without its highest empty orbitals. For the pair it's the lowest over the configurations that are lowest in r²SCAN, ωB97M-V or MP2. A run with an amplitude over 0.6 has broken down, and isn't counted, for the pair or for an atom. CCSD(T) also needs the same Hartree–Fock determinant in both bases. So under 100 eV it isn't given where a jump in the difference between their MP2 correlation energies suggests otherwise, as at about 0.2% of points. MP2 and CCSD(T) correlate the outer 21 of the 57 electrons, and are given only at distances where a gap still lies between those and the rest. In MP2 tests of four heavy pairs that freeze shallow shells, that raised the repulsion by up to 4% at 20 to 110 eV, and by up to 16% at a few eV.", "formulas": "ZBL, Kr–C and Molière aren't calculations of this pair. They're the general screened Coulomb formulas that simulators of sputtering and implantation use, with the last two on Firsov's screening length, as in SDTrimSP's manual (Mutzke et al., report IPP 2019-02).", "numerical_checks": "A sample of 89 pairs was searched again, about twice as widely. Atoms with open d shells are the hardest to search, and there is one such atom in 39 of those pairs, and two in 14. Of the sample's 1845 distances, the second search was over 0.05 eV lower at 5 (at worst by 0.08 eV, for Mg–La at 2.2 Å, or 4% of its energy of 2.11 eV), and the first at 4 (at worst by 0.12 eV, for Br–Zr at 2 Å, or 7.1% of its energy of -1.67 eV). At 24 test geometries of 12 pairs, a much finer grid, exact integrals on the same density, and dropping fewer nearly dependent functions each moved r²SCAN's repulsion by at most 0.004 eV, and at most 0.7%.", "lab_check": "This sort of pair hasn't been checked against measurements, which we have only for pairs of noble gases. Pairs of noble gases missed our check against 26 curves of 14 pairs, which were fitted to the scattering of fast beams between 1954 and 1974, and mostly come from one review (Leonas, Sov. Phys. Usp. 15, 266 (1973)). At the middles of those curves, from 0.4 to 78 eV, r²SCAN's closest approach is off by a mean 5.4% (the mark was 5%, the signed mean is +3.7% and the worst 13%), CCSD(T)'s by 5.4% and the ZBL formula's by 9.7%. In its changes between pairs, of a mean 0.61 Å, r²SCAN is off by 21% (the mark was a third), with the right sign in 219 of the 222 over 0.1 Å.", "doubts": ["Some of these results are doubtful; see the notes after them."], "free_atoms_in_r²SCAN": {"Mn": {"spin": 5, "highest_filled_level_eV": -4.55}, "Ge": {"spin": 2, "highest_filled_level_eV": -4.69}}, "energies_eV": [{"distance_Å": 0.25, "r²SCAN": 8478.8, "LDA": 8459.3, "PBE0": 8475.2, "ωB97M-V": 8479.5, "Hartree–Fock": 8488.6, "MP2": 8485.6, "CCSD(T)": 8485.7, "ZBL": 8608.9, "Kr–C": 8610.3, "Molière": 8568.9}, {"distance_Å": 0.3, "r²SCAN": 5509.7, "LDA": 5493.0, "PBE0": 5506.5, "ωB97M-V": 5510.3, "Hartree–Fock": 5517.7, "MP2": 5515.5, "CCSD(T)": 5515.4, "ZBL": 5602.8, "Kr–C": 5655.5, "Molière": 5812.4}, {"distance_Å": 0.35, "r²SCAN": 3792.5, "LDA": 3778.7, "PBE0": 3790.2, "ωB97M-V": 3793.5, "Hartree–Fock": 3799.9, "MP2": 3798.2, "CCSD(T)": 3798.0, "ZBL": 3804.5, "Kr–C": 3867.1, "Molière": 4126.9}, {"distance_Å": 0.4, "r²SCAN": 2600.4, "LDA": 2589.7, "PBE0": 2598.6, "ωB97M-V": 2601.3, "Hartree–Fock": 2605.9, "MP2": 2605.1, "CCSD(T)": 2604.8, "ZBL": 2670.6, "Kr–C": 2726.4, "Molière": 3026.7}, {"distance_Å": 0.45, "r²SCAN": 1792.9, "LDA": 1784.6, "PBE0": 1791.7, "ωB97M-V": 1794.0, "Hartree–Fock": 1796.6, "ZBL": 1925.4, "Kr–C": 1969.8, "Molière": 2272.6}, {"distance_Å": 0.5, "r²SCAN": 1270.9, "LDA": 1264.3, "PBE0": 1270.2, "ωB97M-V": 1272.1, "Hartree–Fock": 1274.2, "ZBL": 1418.9, "Kr–C": 1452.3, "Molière": 1736.4}, {"distance_Å": 0.6, "r²SCAN": 694.2, "LDA": 689.3, "PBE0": 694.1, "ωB97M-V": 695.6, "Hartree–Fock": 698.3, "ZBL": 811.3, "Kr–C": 829.1, "Molière": 1051.7}, {"distance_Å": 0.7, "r²SCAN": 413.7, "LDA": 409.5, "PBE0": 414.2, "ωB97M-V": 415.3, "Hartree–Fock": 420.1, "MP2": 417.4, "CCSD(T)": 417.7, "ZBL": 488.8, "Kr–C": 498.2, "Molière": 658.7}, {"distance_Å": 0.8, "r²SCAN": 255.8, "LDA": 251.6, "PBE0": 256.6, "ωB97M-V": 257.5, "Hartree–Fock": 265.0, "MP2": 259.1, "CCSD(T)": 260.2, "ZBL": 306.1, "Kr–C": 311.3, "Molière": 422.1}, {"distance_Å": 0.9, "r²SCAN": 158.6, "LDA": 154.5, "PBE0": 159.5, "ωB97M-V": 160.2, "Hartree–Fock": 168.8, "MP2": 160.3, "CCSD(T)": 162.3, "ZBL": 197.5, "Kr–C": 200.3, "Molière": 275.0}, {"distance_Å": 1.0, "r²SCAN": 98.71, "LDA": 94.92, "PBE0": 99.68, "ωB97M-V": 100.2, "Hartree–Fock": 108.1, "MP2": 99.42, "CCSD(T)": 101.5, "ZBL": 130.6, "Kr–C": 131.9, "Molière": 181.5}, {"distance_Å": 1.1, "r²SCAN": 62.35, "LDA": 58.8, "PBE0": 63.37, "ωB97M-V": 63.72, "Hartree–Fock": 69.96, "MP2": 62.65, "CCSD(T)": 64.65, "ZBL": 88.11, "Kr–C": 88.34, "Molière": 121.0}, {"distance_Å": 1.2, "r²SCAN": 38.82, "LDA": 36.48, "PBE0": 39.95, "ωB97M-V": 40.45, "Hartree–Fock": 45.27, "MP2": 39.53, "CCSD(T)": 40.79, "ZBL": 60.56, "Kr–C": 59.99, "Molière": 81.33}, {"distance_Å": 1.3, "r²SCAN": 24.42, "LDA": 22.1, "PBE0": 25.5, "ωB97M-V": 25.9, "Hartree–Fock": 30.09, "MP2": 25.06, "CCSD(T)": 26.24, "ZBL": 42.31, "Kr–C": 41.19, "Molière": 55.06}, {"distance_Å": 1.4, "r²SCAN": 15.16, "LDA": 12.76, "PBE0": 15.98, "ωB97M-V": 16.33, "Hartree–Fock": 20.49, "MP2": 17.26, "CCSD(T)": 16.75, "ZBL": 30.0, "Kr–C": 28.52, "Molière": 37.49}, {"distance_Å": 1.5, "r²SCAN": 8.988, "LDA": 6.786, "PBE0": 9.827, "ωB97M-V": 10.23, "Hartree–Fock": 14.21, "MP2": 11.32, "CCSD(T)": 10.59, "ZBL": 21.57, "Kr–C": 19.89, "Molière": 25.66}, {"distance_Å": 1.6, "r²SCAN": 4.857, "LDA": 2.877, "PBE0": 5.818, "ωB97M-V": 6.443, "Hartree–Fock": 9.796, "MP2": 7.492, "CCSD(T)": 6.453, "ZBL": 15.71, "Kr–C": 13.95, "Molière": 17.65}, {"distance_Å": 1.8, "r²SCAN": 0.352, "LDA": -1.215, "PBE0": 1.149, "ωB97M-V": 1.73, "Hartree–Fock": 4.126, "MP2": 2.524, "CCSD(T)": 1.801, "ZBL": 8.62, "Kr–C": 6.954, "Molière": 8.436}, {"distance_Å": 2.0, "r²SCAN": -1.535, "LDA": -2.717, "PBE0": -0.87, "ωB97M-V": -0.245, "Hartree–Fock": 1.259, "MP2": 0.219, "CCSD(T)": -0.199, "ZBL": 4.918, "Kr–C": 3.517, "Molière": 4.083}, {"distance_Å": 2.2, "r²SCAN": -2.205, "LDA": -3.081, "PBE0": -1.644, "ωB97M-V": -1.005, "Hartree–Fock": -0.139, "MP2": -0.778, "CCSD(T)": -1.002, "ZBL": 2.896, "Kr–C": 1.798, "Molière": 1.997}], "closest_approach": {"about": "The turning point of a head-on collision with that energy in the centre-of-mass frame, by interpolating each method's energies.", "values": [{"energy_eV": 1, "distance_Å": {"r²SCAN": 1.758, "LDA": 1.67, "PBE0": 1.81, "ωB97M-V": 1.855, "Hartree–Fock": 2.024, "MP2": 1.913, "CCSD(T)": 1.861, "ZBL": 2.632, "Kr–C": 2.377, "Molière": 2.396}, "formulas'_errors_in_%_of_r²SCAN's_distance": {"ZBL": 49.7, "Kr–C": 35.3, "Molière": 36.3}, "of_the_methods_but_Hartree–Fock": {"spread_in_%_of_r²SCAN's_distance": 13.8, "against_ZBL": "all stop the atoms closer together"}}, {"energy_eV": 3, "distance_Å": {"r²SCAN": 1.663, "LDA": 1.596, "PBE0": 1.7, "ωB97M-V": 1.728, "Hartree–Fock": 1.865, "MP2": 1.773, "CCSD(T)": 1.73, "ZBL": 2.186, "Kr–C": 2.047, "Molière": 2.086}, "formulas'_errors_in_%_of_r²SCAN's_distance": {"ZBL": 31.5, "Kr–C": 23.1, "Molière": 25.4}, "of_the_methods_but_Hartree–Fock": {"spread_in_%_of_r²SCAN's_distance": 10.6, "against_ZBL": "all stop the atoms closer together"}}, {"energy_eV": 10, "distance_Å": {"r²SCAN": 1.481, "LDA": 1.441, "PBE0": 1.497, "ωB97M-V": 1.505, "Hartree–Fock": 1.595, "MP2": 1.531, "CCSD(T)": 1.512, "ZBL": 1.749, "Kr–C": 1.695, "Molière": 1.754}, "formulas'_errors_in_%_of_r²SCAN's_distance": {"ZBL": 18.1, "Kr–C": 14.5, "Molière": 18.4}, "of_the_methods_but_Hartree–Fock": {"spread_in_%_of_r²SCAN's_distance": 6.1, "against_ZBL": "all stop the atoms closer together"}}, {"energy_eV": 30, "distance_Å": {"r²SCAN": 1.256, "LDA": 1.24, "PBE0": 1.264, "ωB97M-V": 1.267, "Hartree–Fock": 1.301, "MP2": 1.259, "CCSD(T)": 1.27, "ZBL": 1.4, "Kr–C": 1.386, "Molière": 1.459}, "formulas'_errors_in_%_of_r²SCAN's_distance": {"ZBL": 11.5, "Kr–C": 10.4, "Molière": 16.2}, "of_the_methods_but_Hartree–Fock": {"spread_in_%_of_r²SCAN's_distance": 2.4, "against_ZBL": "all stop the atoms closer together"}}, {"energy_eV": 100, "distance_Å": {"r²SCAN": 0.997, "LDA": 0.989, "PBE0": 0.999, "ωB97M-V": 1.0, "Hartree–Fock": 1.018, "MP2": 0.999, "CCSD(T)": 1.003, "ZBL": 1.067, "Kr–C": 1.069, "Molière": 1.148}, "formulas'_errors_in_%_of_r²SCAN's_distance": {"ZBL": 7.0, "Kr–C": 7.2, "Molière": 15.1}, "of_the_methods_but_Hartree–Fock": {"spread_in_%_of_r²SCAN's_distance": 1.4, "against_ZBL": "all stop the atoms closer together"}}, {"energy_eV": 300, "distance_Å": {"r²SCAN": 0.767, "LDA": 0.764, "PBE0": 0.767, "ωB97M-V": 0.768, "Hartree–Fock": 0.773, "MP2": 0.769, "CCSD(T)": 0.77, "ZBL": 0.804, "Kr–C": 0.808, "Molière": 0.879}, "formulas'_errors_in_%_of_r²SCAN's_distance": {"ZBL": 4.9, "Kr–C": 5.4, "Molière": 14.7}, "of_the_methods_but_Hartree–Fock": {"spread_in_%_of_r²SCAN's_distance": 0.8, "against_ZBL": "all stop the atoms closer together"}}, {"energy_eV": 1000, "distance_Å": {"r²SCAN": 0.538, "LDA": 0.537, "PBE0": 0.538, "ωB97M-V": 0.538, "Hartree–Fock": 0.538, "ZBL": 0.561, "Kr–C": 0.565, "Molière": 0.61}, "formulas'_errors_in_%_of_r²SCAN's_distance": {"ZBL": 4.4, "Kr–C": 5.2, "Molière": 13.5}, "of_the_methods_but_Hartree–Fock": {"spread_in_%_of_r²SCAN's_distance": 0.2, "against_ZBL": "all stop the atoms closer together"}}, {"energy_eV": 3000, "distance_Å": {"r²SCAN": 0.381, "LDA": 0.3805, "PBE0": 0.3809, "ωB97M-V": 0.3811, "Hartree–Fock": 0.3813, "MP2": 0.3812, "CCSD(T)": 0.3812, "ZBL": 0.3831, "Kr–C": 0.3859, "Molière": 0.4015}, "formulas'_errors_in_%_of_r²SCAN's_distance": {"ZBL": 0.5, "Kr–C": 1.3, "Molière": 5.4}, "of_the_methods_but_Hartree–Fock": {"spread_in_%_of_r²SCAN's_distance": 0.2, "against_ZBL": "all stop the atoms closer together"}}]}, "momentum_transfer_cross_section": {"about": "The classical scattering integral of 1 − cos θ over the impact area, at that energy in the centre-of-mass frame, by our own quadrature. A calculated curve counts only where it's positive, so the pair's attraction is left out. The nuclear stopping is the energy that the moving atom loses to one at rest, integrated over the impact area, and so is that area times half its loss in a head-on collision. It's for the elements' mean masses, and leaves out electronic stopping.", "values": [{"energy_eV": 100, "area_Å²": {"r²SCAN": 3.65, "LDA": 3.58, "PBE0": 3.67, "ωB97M-V": 3.67, "Hartree–Fock": 3.8, "MP2": 3.63, "CCSD(T)": 3.69, "ZBL": 4.23, "Kr–C": 4.23, "Molière": 4.81}, "formulas'_errors_in_%_of_r²SCAN's_area": {"ZBL": 15.9, "Kr–C": 15.9, "Molière": 31.8}, "nuclear_stopping": {"Mn on Ge": {"energy_in_the_laboratory_eV": 176, "eV_Å²": {"r²SCAN": 314.0, "ZBL": 364.0}}, "Ge on Mn": {"energy_in_the_laboratory_eV": 232, "eV_Å²": {"r²SCAN": 415.0, "ZBL": 481.0}}}}, {"energy_eV": 300, "area_Å²": {"r²SCAN": 2.24, "LDA": 2.22, "PBE0": 2.24, "ωB97M-V": 2.24, "Hartree–Fock": 2.29, "MP2": 2.24, "CCSD(T)": 2.26, "ZBL": 2.47, "Kr–C": 2.5, "Molière": 2.94}, "formulas'_errors_in_%_of_r²SCAN's_area": {"ZBL": 10.5, "Kr–C": 11.6, "Molière": 31.1}, "nuclear_stopping": {"Mn on Ge": {"energy_in_the_laboratory_eV": 527, "eV_Å²": {"r²SCAN": 579.0, "ZBL": 639.0}}, "Ge on Mn": {"energy_in_the_laboratory_eV": 697, "eV_Å²": {"r²SCAN": 765.0, "ZBL": 845.0}}}}, {"energy_eV": 1000, "area_Å²": {"r²SCAN": 1.15, "LDA": 1.15, "PBE0": 1.15, "ωB97M-V": 1.15, "Hartree–Fock": 1.15, "ZBL": 1.26, "Kr–C": 1.28, "Molière": 1.51}, "formulas'_errors_in_%_of_r²SCAN's_area": {"ZBL": 9.4, "Kr–C": 10.9, "Molière": 31.2}, "nuclear_stopping": {"Mn on Ge": {"energy_in_the_laboratory_eV": 1756, "eV_Å²": {"r²SCAN": 990.0, "ZBL": 1080.0}}, "Ge on Mn": {"energy_in_the_laboratory_eV": 2322, "eV_Å²": {"r²SCAN": 1310.0, "ZBL": 1430.0}}}}, {"energy_eV": 3000, "area_Å²": {"r²SCAN": 0.587, "LDA": 0.586, "PBE0": 0.587, "ωB97M-V": 0.587, "Hartree–Fock": 0.587, "ZBL": 0.615, "Kr–C": 0.625, "Molière": 0.706}, "formulas'_errors_in_%_of_r²SCAN's_area": {"ZBL": 4.8, "Kr–C": 6.5, "Molière": 20.2}, "nuclear_stopping": {"Mn on Ge": {"energy_in_the_laboratory_eV": 5269, "eV_Å²": {"r²SCAN": 1520.0, "ZBL": 1590.0}}, "Ge on Mn": {"energy_in_the_laboratory_eV": 6966, "eV_Å²": {"r²SCAN": 2010.0, "ZBL": 2100.0}}}}]}, "electronic_states": {"about": "In r²SCAN. The screening is the energy as a share of the bare nuclei's repulsion. The spin is the excess of electrons with one spin over those with the other, or 2S. Where S² is well over S(S + 1), the determinant mixes several spin states, and its spin needn't be the true ground state's. Other methods' spins are given where their lowest configuration's differs. A dipole is positive if the second atom's end is. The next configuration's energy is over the lowest's, and is given only where one that was run lies within 1 eV. It has to differ in its numbers of σ, π, δ or φ electrons, or of doubly filled orbitals.", "values": [{"distance_Å": 0.25, "screening": 0.184, "electrons": "24 σ, 24 π, 9 δ", "spin": 1, "S²": 0.75, "highest_filled_level_eV": -4.76, "dipole_D": 0.23, "starts_tried": 6}, {"distance_Å": 0.3, "screening": 0.143, "electrons": "25 σ, 24 π, 8 δ", "spin": 1, "S²": 0.75, "highest_filled_level_eV": -3.4, "dipole_D": 0.6, "next_configuration_eV": 0.57, "starts_tried": 8}, {"distance_Å": 0.35, "screening": 0.115, "electrons": "25 σ, 24 π, 8 δ", "spin": 1, "S²": 0.75, "highest_filled_level_eV": -3.63, "dipole_D": 0.14, "starts_tried": 8}, {"distance_Å": 0.4, "screening": 0.0903, "electrons": "25 σ, 24 π, 8 δ", "spin": 1, "S²": 0.76, "highest_filled_level_eV": -5.1, "dipole_D": -1.24, "starts_tried": 5}, {"distance_Å": 0.45, "screening": 0.07, "electrons": "25 σ, 24 π, 8 δ", "spin": 1, "S²": 0.76, "highest_filled_level_eV": -5.26, "dipole_D": -1.48, "starts_tried": 6}, {"distance_Å": 0.5, "screening": 0.0552, "electrons": "25 σ, 24 π, 8 δ", "spin": 1, "S²": 0.76, "highest_filled_level_eV": -5.25, "dipole_D": -1.47, "starts_tried": 6}, {"distance_Å": 0.6, "screening": 0.0362, "electrons": "25 σ, 24 π, 8 δ", "spin": 1, "S²": 0.76, "highest_filled_level_eV": -5.18, "dipole_D": -1.38, "starts_tried": 7}, {"distance_Å": 0.7, "screening": 0.0251, "electrons": "25 σ, 24 π, 8 δ", "spin": 1, "S²": 0.75, "highest_filled_level_eV": -4.93, "dipole_D": -1.32, "starts_tried": 7}, {"distance_Å": 0.8, "screening": 0.0178, "electrons": "25 σ, 24 π, 8 δ", "spin": 1, "S²": 0.75, "highest_filled_level_eV": -4.34, "dipole_D": -0.56, "next_configuration_eV": 0.86, "starts_tried": 8}, {"distance_Å": 0.9, "screening": 0.0124, "electrons": "25 σ, 24 π, 8 δ", "spin": 1, "S²": 0.75, "highest_filled_level_eV": -4.03, "dipole_D": 0.1, "next_configuration_eV": 0.48, "starts_tried": 14}, {"distance_Å": 1.0, "screening": 0.00857, "electrons": "25 σ, 24 π, 8 δ", "spin": 1, "S²": 0.75, "highest_filled_level_eV": -3.97, "dipole_D": 0.04, "next_configuration_eV": 0.57, "starts_tried": 16}, {"distance_Å": 1.1, "screening": 0.00595, "electrons": "25 σ, 24 π, 8 δ", "spin": 1, "S²": 0.75, "highest_filled_level_eV": -3.46, "dipole_D": -1.2, "spin_in_other_methods": {"Hartree–Fock": 3}, "next_configuration_eV": 0.05, "starts_tried": 25}, {"distance_Å": 1.2, "screening": 0.00404, "electrons": "26 σ, 24 π, 7 δ", "spin": 3, "S²": 3.79, "highest_filled_level_eV": -3.92, "dipole_D": 0.77, "spin_in_other_methods": {"Hartree–Fock": 5, "MP2": 1}, "next_configuration_eV": 0.62, "starts_tried": 34}, {"distance_Å": 1.3, "screening": 0.00276, "electrons": "26 σ, 24 π, 7 δ", "spin": 3, "S²": 3.8, "highest_filled_level_eV": -3.57, "dipole_D": 0.34, "spin_in_other_methods": {"PBE0": 5, "Hartree–Fock": 5}, "next_configuration_eV": 0.1, "starts_tried": 40}, {"distance_Å": 1.4, "screening": 0.00184, "electrons": "26 σ, 25 π, 6 δ", "spin": 5, "S²": 8.81, "highest_filled_level_eV": -3.88, "dipole_D": -0.27, "spin_in_other_methods": {"LDA": 3, "PBE0": 3, "ωB97M-V": 3, "CCSD(T)": 3}, "next_configuration_eV": 0.06, "starts_tried": 32}, {"distance_Å": 1.5, "screening": 0.00117, "electrons": "27 σ, 24 π, 6 δ", "spin": 3, "S²": 3.97, "highest_filled_level_eV": -3.87, "dipole_D": -1.14, "spin_in_other_methods": {"Hartree–Fock": 5}, "next_configuration_eV": 0.18, "starts_tried": 32}, {"distance_Å": 1.6, "screening": 0.000675, "electrons": "27 σ, 24 π, 6 δ", "spin": 3, "S²": 4.09, "highest_filled_level_eV": -4.18, "dipole_D": -1.53, "next_configuration_eV": 0.45, "starts_tried": 27}, {"distance_Å": 1.8, "screening": 5.5e-05, "electrons": "27 σ, 24 π, 6 δ", "spin": 3, "S²": 4.52, "highest_filled_level_eV": -4.64, "dipole_D": -2.06, "next_configuration_eV": 0.89, "starts_tried": 27}, {"distance_Å": 2.0, "screening": -0.000266, "electrons": "27 σ, 24 π, 6 δ", "spin": 3, "S²": 4.99, "highest_filled_level_eV": -5.01, "dipole_D": -2.37, "next_configuration_eV": 0.9, "starts_tried": 27}, {"distance_Å": 2.2, "screening": -0.000421, "electrons": "27 σ, 24 π, 6 δ", "spin": 3, "S²": 5.34, "highest_filled_level_eV": -4.91, "dipole_D": -2.61, "next_configuration_eV": 0.67, "starts_tried": 28}]}, "convergence_with_the_basis": [{"distance_Å": 0.4, "r²SCAN_eV": {"double_zeta": 2635.0, "triple_zeta": 2600.4, "quadruple_zeta": 2597.9}, "triple_over_quadruple_in_%": 0.1}, {"distance_Å": 0.8, "r²SCAN_eV": {"double_zeta": 259.6, "triple_zeta": 255.8, "quadruple_zeta": 255.2}, "triple_over_quadruple_in_%": 0.2}, {"distance_Å": 1.3, "r²SCAN_eV": {"double_zeta": 24.64, "triple_zeta": 24.42, "quadruple_zeta": 24.35}, "triple_over_quadruple_in_%": 0.3}, {"distance_Å": 1.6, "r²SCAN_eV": {"double_zeta": 4.894, "triple_zeta": 4.857, "quadruple_zeta": 4.836}, "triple_over_quadruple_in_%": 0.4}], "against_VASP": {"about": "How close VASP's PAW files can come. These are other runs than those above: r²SCAN without spin and with Fermi smearing of 0.3 eV, for the pair and its atoms, so that both codes treat spin and occupations alike. The values are free energies. VASP had its PBE-made files, a cubic box of 11 Å and the stated cutoff. Its error is against PySCF with all electrons, and includes those of its frozen cores, its overlapping spheres, its cutoff and its box, and that of PySCF's basis. The box's reached 3.5% in tests with Cs, at 3 eV. VASP's error is given as a percentage only where the all-electron repulsion is over 3 eV. A null is a run that didn't converge or finish, as VASP's may not where its spheres overlap far.", "values": [{"distance_Å": 0.9, "all_electrons_eV": 153.7, "VASP_eV": {"Mn and Ge at 400 eV": 54.4, "Mn_pv and Ge_d at 400 eV": 106.0, "Mn_sv_GW and Ge_sv_GW at 900 eV": 230.6}, "error_in_%": {"Mn and Ge at 400 eV": -64.6, "Mn_pv and Ge_d at 400 eV": -31.0, "Mn_sv_GW and Ge_sv_GW at 900 eV": 50.0}}, {"distance_Å": 1.0, "all_electrons_eV": 93.79, "VASP_eV": {"Mn and Ge at 400 eV": 35.47, "Mn_pv and Ge_d at 400 eV": 56.15, "Mn_sv_GW and Ge_sv_GW at 900 eV": 124.3}, "error_in_%": {"Mn and Ge at 400 eV": -62.2, "Mn_pv and Ge_d at 400 eV": -40.1, "Mn_sv_GW and Ge_sv_GW at 900 eV": 32.6}}, {"distance_Å": 1.1, "all_electrons_eV": 57.36, "VASP_eV": {"Mn and Ge at 400 eV": 23.41, "Mn_pv and Ge_d at 400 eV": 31.57, "Mn_sv_GW and Ge_sv_GW at 900 eV": 67.84}, "error_in_%": {"Mn and Ge at 400 eV": -59.2, "Mn_pv and Ge_d at 400 eV": -45.0, "Mn_sv_GW and Ge_sv_GW at 900 eV": 18.3}}, {"distance_Å": 1.2, "all_electrons_eV": 34.73, "VASP_eV": {"Mn and Ge at 400 eV": 15.64, "Mn_pv and Ge_d at 400 eV": 19.46, "Mn_sv_GW and Ge_sv_GW at 900 eV": 37.79}, "error_in_%": {"Mn and Ge at 400 eV": -55.0, "Mn_pv and Ge_d at 400 eV": -44.0, "Mn_sv_GW and Ge_sv_GW at 900 eV": 8.8}}, {"distance_Å": 1.3, "all_electrons_eV": 20.43, "VASP_eV": {"Mn and Ge at 400 eV": 10.27, "Mn_pv and Ge_d at 400 eV": 12.79, "Mn_sv_GW and Ge_sv_GW at 900 eV": 21.2}, "error_in_%": {"Mn and Ge at 400 eV": -49.7, "Mn_pv and Ge_d at 400 eV": -37.4, "Mn_sv_GW and Ge_sv_GW at 900 eV": 3.8}}, {"distance_Å": 1.4, "all_electrons_eV": 11.26, "VASP_eV": {"Mn and Ge at 400 eV": 6.23, "Mn_pv and Ge_d at 400 eV": 8.251, "Mn_sv_GW and Ge_sv_GW at 900 eV": 11.43}, "error_in_%": {"Mn and Ge at 400 eV": -44.7, "Mn_pv and Ge_d at 400 eV": -26.7, "Mn_sv_GW and Ge_sv_GW at 900 eV": 1.6}}, {"distance_Å": 1.5, "all_electrons_eV": 5.312, "VASP_eV": {"Mn and Ge at 400 eV": 3.051, "Mn_pv and Ge_d at 400 eV": 4.603, "Mn_sv_GW and Ge_sv_GW at 900 eV": 5.387}, "error_in_%": {"Mn and Ge at 400 eV": -42.6, "Mn_pv and Ge_d at 400 eV": -13.3, "Mn_sv_GW and Ge_sv_GW at 900 eV": 1.4}}, {"distance_Å": 1.6, "all_electrons_eV": 1.483, "VASP_eV": {"Mn and Ge at 400 eV": 0.564, "Mn_pv and Ge_d at 400 eV": 1.597, "Mn_sv_GW and Ge_sv_GW at 900 eV": 1.558}}, {"distance_Å": 1.8, "all_electrons_eV": -2.398, "VASP_eV": {"Mn and Ge at 400 eV": -2.545, "Mn_pv and Ge_d at 400 eV": -2.251, "Mn_sv_GW and Ge_sv_GW at 900 eV": -2.348}}, {"distance_Å": 2.0, "all_electrons_eV": -3.654, "VASP_eV": {"Mn and Ge at 400 eV": -3.697, "Mn_pv and Ge_d at 400 eV": -3.612, "Mn_sv_GW and Ge_sv_GW at 900 eV": -3.631}}, {"distance_Å": 2.2, "all_electrons_eV": -3.768, "VASP_eV": {"Mn and Ge at 400 eV": -3.783, "Mn_pv and Ge_d at 400 eV": -3.747, "Mn_sv_GW and Ge_sv_GW at 900 eV": -3.757}}]}, "notes_on_the_results": {"doubts": ["At 1.1, 1.4 Å a coupled-cluster amplitude is over 0.25, so one determinant describes the pair poorly, and MP2 and CCSD(T) are less sure there."]}, "run_times": ["a free atom's levels in PySCF, in r²SCAN and then Hartree–Fock, to choose its frozen core, 2 runs (1 atoms): 3 to 7 s each on 16 vCPUs (AMD EPYC).", "all-electron runs of a free atom in PySCF: a search of its configurations in r²SCAN, and then LDA, PBE0, ωB97M-V, Hartree–Fock, MP2 and CCSD(T), 2 runs (1 atoms): 18 to 27 s each on 16 vCPUs (AMD EPYC).", "all-electron runs of the pair at each distance in PySCF: a search of its configurations in r²SCAN, and then LDA, PBE0, ωB97M-V, Hartree–Fock, MP2 and CCSD(T) (2 atoms): 3,285 s on 32 vCPUs (Intel Xeon).", "a search of the pair's configurations, in all-electron Hartree–Fock in PySCF (2 atoms): 1,303 s on 16 vCPUs (AMD EPYC).", "all-electron runs of a free atom in PySCF, from each high-spin filling of its s and d orbitals: r²SCAN, LDA, PBE0, ωB97M-V, Hartree–Fock, MP2 and CCSD(T) (1 atoms): 72 s on 16 vCPUs (AMD EPYC).", "all-electron r²SCAN single points without spin in PySCF, of the pair and its atoms (2 atoms): 116 s on 16 vCPUs (AMD EPYC)."]}